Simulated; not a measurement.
{"formula": "VPd2", "space_group": "Immm", "property": "vacancy", "of": {"defect": "V vacancy", "charge": 0}, "method": {"name": "r²SCAN supercell, relaxed in a fixed cell", "program": "dft", "known_error": "In 25 pure metals the vacancy's energy was 0.3 eV from the measured one on average and up to 1.1 eV off; no alloy or metallic compound was checked, and of magnetic compounds only two oxides, whose O vacancies were 0.3 and 0.9 eV too high."}, "notes": ["It is in an antiferromagnetic supercell of 48 atoms that repeats every 9.4 Å.", "In the compound the chemical potential of V is at most its element's, and wherever it is lower, the vacancy costs less by as much.", "The remaining notes are on the crystal's structure and ground state.", "r²SCAN can give a metal moments that are too large, or that the real one lacks, and can choose the wrong order.", "r²SCAN's large moments on V made several metals' volumes over 5% too large in our tests."], "caution": "The crystal's structure or ground state is in some doubt; see the notes after the results.", "structure": {"cell": {"a": 2.747, "b": 3.805, "c": 8.283}, "sites": [["V", "2a", 0, 0, 0], ["Pd", "4i", 0, 0, 0.3367]], "relaxed_in": "r²SCAN", "starting_structure": "a measured one from the Crystallography Open Database"}, "values": {"formation_energy_with_its_atom_put_in_its_element_eV": 2.27, "the_same_with_no_atom_moved_eV": 2.31, "element_as": "bcc V (space group Im-3m)", "change_of_net_moment_muB": 1.9}, "ground_state": {"method": "r²SCAN", "program": "dft", "energy_above_hull_meV_per_atom": 0, "magnetic_order": "antiferromagnetic"}, "notes_on_the_results": {"notes": ["Relaxing moves the nearest atoms: 10 Pd by 0.01 Å inwards on average; 2 V by 0.09 Å inwards on average.", "A learned potential (PET-OMat) gave DFT its first guess, and found no other low minimum by pushing the atoms around this vacancy.", "The remaining notes are on the crystal's structure and ground state.", "Learned potentials relaxed some other structures of this formula and put them higher, and DFT didn't calculate them, so one may still be lower.", "In its magnetic order, a distortion strains the crystal by up to 0.3%, which is averaged out in the structure that is given."]}, "run_times": {"this_property": ["The learned potential PET-OMat, relaxations of a supercell with a vacancy (47 atoms, 1 defect position): 20 s on 16 vCPUs (Intel Xeon).", "r²SCAN relaxation in a fixed cell, 2 runs (3×3×3 k-mesh, spin-polarised, 4 steps): 54 s (47 atoms) and 66 s (48 atoms) on 16 vCPUs (AMD EPYC).", "r²SCAN single point, 3 runs (spin-polarised): from 14 s (6 atoms, 12×12×12 k-mesh) to 4.1 min (47 atoms, 6×6×6 k-mesh) on 16 vCPUs (AMD EPYC), summing to 5.0 min.", "r²SCAN single point (6 atoms, 6×6×6 k-mesh, spin-polarised): 10 s on 4 vCPUs (AMD EPYC).", "Together these used 2.0 vCPU-hours.", "Its runs, timed or not, include those on the perfect crystal, but not any shared ones behind its element's energy."]}}